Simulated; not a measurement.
{"material": "amorphous Dy₀.₇Hf₀.₃O₁.₆₅ on GaN", "family": "amorphous insulators on GaN and silicon carbide", "design": {"channel": "GaN", "host": "Dy", "guest": "Hf", "share": 0.3, "nitrogen": 0}, "what": "one periodic stack of amorphous Dy₀.₇Hf₀.₃O₁.₆₅ and GaN(0001), with two interfaces", "formula": "Dy28Ga120Hf12H18N120O75", "method": "Quenched from the melt with the learned potential PET-MAD, and partly relaxed in r²SCAN (our DFT code) with the channel's inner planes held. The barriers use this stack's line-up, HSE06 edges for the channel, and dielectric-dependent PBE0 edges for the vibrating glass. The channel is two mirrored halves, whose backs are capped with hydrogen and face each other across a gap.", "check_against_measurements": {"summary": "Barriers for holes were compared with 18 photoemission values from three groups, mostly of simple oxides on GaN. A change of insulator within one group's values was 0.63 eV off, against 1.03 eV for predicting no change, but among the metal oxides alone it was hardly better than predicting no change. Barriers for electrons failed the same check (1.6 eV off, no better than no change), and oxynitrides, the interface's own dipole and the other properties are unchecked.", "properties": {"barrier for holes": {"bar": "missed, with an error in a change of 0.63 eV, where 0.5 was allowed and predicting no change gives 1.03", "least_change_taken_as_resolved": "0.65 eV"}}, "failed": {"barrier for electrons": "an error in a change of 1.63 eV, against a bar of 0.50 and 1.60 for predicting no change"}}, "known_limit": "Against 12 measured cases on GaN and SiC, ten of this method's conduction edges were within about 0.8 eV, as often high as low. MgO's was about 3 eV too low, and that of an oxide of Al and Ti 1.5 eV too high. So a change in the barrier for electrons between insulators was no better than predicting none. Where our DFT code holds a lanthanide's 4f shell in the core, it uses pslibrary's PAW files with an added f projector. That projector was set by agreement with VASP, so a repeat in VASP isn't wholly independent.", "caveats": ["The learned potential treated Dy as Y. DFT has Dy with its 4f shell in the core, so the edges leave out any 4f levels.", "By our own rule, a cell is partly crystallised if its cations' strongest Bragg peak is over half a perfect crystal's. Glassy ones have 0.15 to 0.4 of it, and some lie between.", "The hybrid's gaps of these glasses can miss those of real films by about 2 eV either way. Silica's is 9.9 eV against a measured 8.9 (Afanas'ev and Stesmans, 2000), and MgO's barriers on GaN are 2.3 eV for holes and 0.1 for electrons, against a measured 1.2 and 2.8 (Supardan and colleagues, 2019)."], "quench_ps": 13.8, "partly_crystallised": false, "strongest_bragg_peak_of_the_cations": 0.278, "barriers_ev": {"electrons": 1.254, "holes": 1.461}, "r2scan_gap_at_one_k_point_ev": 2.422, "largest_force_left_ev_angstrom": 0.398, "structure_from_learned_potential": {"lattice_angstrom": [[9.567, 5.524, 0.0], [-9.567, 5.524, 0.0], [0.0, 0.0, 47.699]], "sites_fractional": [["Ga", 0.006, 0.5042, 0.5888], ["Ga", 0.1649, 0.8339, 0.5917], ["Ga", 1.0, 0.0011, 0.5881], ["Ga", 0.1675, 0.338, 0.587], ["Ga", 0.3327, 0.6653, 0.5892], ["Ga", 0.3464, 0.1726, 0.5896], ["Ga", 0.499, 0.4991, 0.5891], ["Ga", 0.6676, 0.8383, 0.5867], ["Ga", 0.5004, 0.001, 0.5809], ["Ga", 0.6732, 0.3397, 0.5886], ["Ga", 0.8291, 0.6667, 0.5899], ["Ga", 0.8358, 0.1703, 0.5866], ["N", 0.1708, 0.6727, 0.5755], ["N", 0.3324, 0.0003, 0.5754], ["N", 0.1718, 0.1678, 0.5764], ["N", 0.3354, 0.5019, 0.5741], ["N", 0.4979, 0.8328, 0.5741], ["N", 0.5067, 0.338, 0.5744], ["N", 0.6636, 0.669, 0.5749], ["N", 0.8354, 0.003, 0.574], ["N", 0.6674, 0.1689, 0.5742], ["N", 0.8393, 0.5056, 0.575], ["N", 0.9991, 0.8345, 0.5756], ["N", 0.0004, 0.3351, 0.5736], ["Ga", 0.1673, 0.6678, 0.5346], ["Ga", 0.3304, 0.9995, 0.5336], ["Ga", 0.1675, 0.1667, 0.5345], ["Ga", 0.3342, 0.5005, 0.5338], ["Ga", 0.4992, 0.8311, 0.5329], ["Ga", 0.5008, 0.3342, 0.534], ["Ga", 0.6664, 0.666, 0.5341], ["Ga", 0.8341, 0.0004, 0.5334], ["Ga", 0.6682, 0.169, 0.5329], ["Ga", 0.8349, 0.5016, 0.5343], ["Ga", 0.9996, 0.8328, 0.5347], ["Ga", 0.0006, 0.3344, 0.5333], ["N", 0.0, 0.5, 0.5203], ["N", 0.1667, 0.8333, 0.5203], ["N", 0.0, 0.0, 0.5203], ["N", 0.1667, 0.3333, 0.5203], ["N", 0.3333, 0.6667, 0.5203], ["N", 0.3333, 0.1667, 0.5203], ["N", 0.5, 0.5, 0.5203], ["N", 0.6667, 0.8333, 0.5203], ["N", 0.5, 0.0, 0.5203], ["N", 0.6667, 0.3333, 0.5203], ["N", 0.8333, 0.6667, 0.5203], ["N", 0.8333, 0.1667, 0.5203], ["Ga", 0.0, 0.5, 0.4793], ["Ga", 0.1667, 0.8333, 0.4793], ["Ga", 0.0, 0.0, 0.4793], ["Ga", 0.1667, 0.3333, 0.4793], ["Ga", 0.3333, 0.6667, 0.4793], ["Ga", 0.3333, 0.1667, 0.4793], ["Ga", 0.5, 0.5, 0.4793], ["Ga", 0.6667, 0.8333, 0.4793], ["Ga", 0.5, 0.0, 0.4793], ["Ga", 0.6667, 0.3333, 0.4793], ["Ga", 0.8333, 0.6667, 0.4793], ["Ga", 0.8333, 0.1667, 0.4793], ["N", 0.1667, 0.6667, 0.4659], ["N", 0.3333, 1.0, 0.4659], ["N", 0.1667, 0.1667, 0.4659], ["N", 0.3333, 0.5, 0.4659], ["N", 0.5, 0.8333, 0.4659], ["N", 0.5, 0.3333, 0.4659], ["N", 0.6667, 0.6667, 0.4659], ["N", 0.8333, 1.0, 0.4659], ["N", 0.6667, 0.1667, 0.4659], ["N", 0.8333, 0.5, 0.4659], ["N", 0.0, 0.8333, 0.4659], ["N", 1.0, 0.3333, 0.4659], ["Ga", 0.1667, 0.6667, 0.4249], ["Ga", 0.3333, 1.0, 0.4249], ["Ga", 0.1667, 0.1667, 0.4249], ["Ga", 0.3333, 0.5, 0.4249], ["Ga", 0.5, 0.8333, 0.4249], ["Ga", 0.5, 0.3333, 0.4249], ["Ga", 0.6667, 0.6667, 0.4249], ["Ga", 0.8333, 1.0, 0.4249], ["Ga", 0.6667, 0.1667, 0.4249], ["Ga", 0.8333, 0.5, 0.4249], ["Ga", 0.0, 0.8333, 0.4249], ["Ga", 1.0, 0.3333, 0.4249], ["N", 0.0, 0.5, 0.4115], ["N", 0.1667, 0.8333, 0.4115], ["N", 0.0, 0.0, 0.4115], ["N", 0.1667, 0.3333, 0.4115], ["N", 0.3333, 0.6667, 0.4115], ["N", 0.3333, 0.1667, 0.4115], ["N", 0.5, 0.5, 0.4115], ["N", 0.6667, 0.8333, 0.4115], ["N", 0.5, 0.0, 0.4115], ["N", 0.6667, 0.3333, 0.4115], ["N", 0.8333, 0.6667, 0.4115], ["N", 0.8333, 0.1667, 0.4115], ["Ga", 0.0, 0.5, 0.3704], ["Ga", 0.1667, 0.8333, 0.3704], ["Ga", 0.0, 0.0, 0.3704], ["Ga", 0.1667, 0.3333, 0.3704], ["Ga", 0.3333, 0.6667, 0.3704], ["Ga", 0.3333, 0.1667, 0.3704], ["Ga", 0.5, 0.5, 0.3704], ["Ga", 0.6667, 0.8333, 0.3704], ["Ga", 0.5, 0.0, 0.3704], ["Ga", 0.6667, 0.3333, 0.3704], ["Ga", 0.8333, 0.6667, 0.3704], ["Ga", 0.8333, 0.1667, 0.3704], ["N", 0.1667, 0.6667, 0.357], ["N", 0.3333, 1.0, 0.357], ["N", 0.1667, 0.1667, 0.357], ["N", 0.3333, 0.5, 0.357], ["N", 0.5, 0.8333, 0.357], ["N", 0.5, 0.3333, 0.357], ["N", 0.6667, 0.6667, 0.357], ["N", 0.8333, 1.0, 0.357], ["N", 0.6667, 0.1667, 0.357], ["N", 0.8333, 0.5, 0.357], ["N", 0.0, 0.8333, 0.357], ["N", 1.0, 0.3333, 0.357], ["H", 0.3333, 1.0, 0.3356], ["H", 0.1667, 0.1667, 0.3356], ["H", 0.3333, 0.5, 0.3356], ["H", 0.5, 0.8333, 0.3356], ["H", 0.6667, 0.6667, 0.3356], ["H", 0.6667, 0.1667, 0.3356], ["H", 0.8333, 0.5, 0.3356], ["H", 0.0, 0.8333, 0.3356], ["H", 1.0, 0.3333, 0.3356], ["Ga", 0.0026, 0.5046, 0.0001], ["Ga", 0.172, 0.8378, 0.9985], ["Ga", 0.9968, 0.9991, 0.9978], ["Ga", 0.1698, 0.3347, 0.008], ["Ga", 0.332, 0.6624, 0.9998], ["Ga", 0.3312, 0.165, 0.0027], ["Ga", 0.5024, 0.4973, 0.0004], ["Ga", 0.664, 0.8285, 0.9983], ["Ga", 0.5041, 0.9993, 0.9985], ["Ga", 0.672, 0.3322, 0.0012], ["Ga", 0.8355, 0.6666, 0.9949], ["Ga", 0.8365, 0.1658, 0.0023], ["N", 0.1678, 0.6697, 0.0133], ["N", 0.3368, 0.0001, 0.0135], ["N", 0.1618, 0.1632, 0.0146], ["N", 0.3386, 0.4983, 0.0151], ["N", 0.4989, 0.8296, 0.0128], ["N", 0.5037, 0.331, 0.0139], ["N", 0.6701, 0.665, 0.0123], ["N", 0.831, 0.9962, 0.0133], ["N", 0.6696, 0.1657, 0.014], ["N", 0.8342, 0.5025, 0.013], ["N", 0.001, 0.8339, 0.0112], ["N", 0.0031, 0.3373, 0.0143], ["Ga", 0.1671, 0.6677, 0.0541], ["Ga", 0.3337, 0.9987, 0.0542], ["Ga", 0.1652, 0.164, 0.0556], ["Ga", 0.3361, 0.5019, 0.0557], ["Ga", 0.5005, 0.8332, 0.0537], ["Ga", 0.5011, 0.3336, 0.0547], ["Ga", 0.6686, 0.6671, 0.0534], ["Ga", 0.8329, 0.9983, 0.0541], ["Ga", 0.6659, 0.166, 0.0547], ["Ga", 0.8333, 0.5016, 0.0539], ["Ga", 0.9996, 0.8325, 0.0529], ["Ga", 0.9988, 0.3343, 0.0556], ["N", 0.0, 0.5, 0.0679], ["N", 0.1667, 0.8333, 0.0679], ["N", 0.0, 0.0, 0.0679], ["N", 0.1667, 0.3333, 0.0679], ["N", 0.3333, 0.6667, 0.0679], ["N", 0.3333, 0.1667, 0.0679], ["N", 0.5, 0.5, 0.0679], ["N", 0.6667, 0.8333, 0.0679], ["N", 0.5, 0.0, 0.0679], ["N", 0.6667, 0.3333, 0.0679], ["N", 0.8333, 0.6667, 0.0679], ["N", 0.8333, 0.1667, 0.0679], ["Ga", 0.0, 0.5, 0.1089], ["Ga", 0.1667, 0.8333, 0.1089], ["Ga", 0.0, 0.0, 0.1089], ["Ga", 0.1667, 0.3333, 0.1089], ["Ga", 0.3333, 0.6667, 0.1089], ["Ga", 0.3333, 0.1667, 0.1089], ["Ga", 0.5, 0.5, 0.1089], ["Ga", 0.6667, 0.8333, 0.1089], ["Ga", 0.5, 0.0, 0.1089], ["Ga", 0.6667, 0.3333, 0.1089], ["Ga", 0.8333, 0.6667, 0.1089], ["Ga", 0.8333, 0.1667, 0.1089], ["N", 0.1667, 0.6667, 0.1223], ["N", 0.3333, 1.0, 0.1223], ["N", 0.1667, 0.1667, 0.1223], ["N", 0.3333, 0.5, 0.1223], ["N", 0.5, 0.8333, 0.1223], ["N", 0.5, 0.3333, 0.1223], ["N", 0.6667, 0.6667, 0.1223], ["N", 0.8333, 1.0, 0.1223], ["N", 0.6667, 0.1667, 0.1223], ["N", 0.8333, 0.5, 0.1223], ["N", 0.0, 0.8333, 0.1223], ["N", 1.0, 0.3333, 0.1223], ["Ga", 0.1667, 0.6667, 0.1633], ["Ga", 0.3333, 1.0, 0.1633], ["Ga", 0.1667, 0.1667, 0.1633], ["Ga", 0.3333, 0.5, 0.1633], ["Ga", 0.5, 0.8333, 0.1633], ["Ga", 0.5, 0.3333, 0.1633], ["Ga", 0.6667, 0.6667, 0.1633], ["Ga", 0.8333, 1.0, 0.1633], ["Ga", 0.6667, 0.1667, 0.1633], ["Ga", 0.8333, 0.5, 0.1633], ["Ga", 0.0, 0.8333, 0.1633], ["Ga", 1.0, 0.3333, 0.1633], ["N", 0.0, 0.5, 0.1768], ["N", 0.1667, 0.8333, 0.1768], ["N", 0.0, 0.0, 0.1768], ["N", 0.1667, 0.3333, 0.1768], ["N", 0.3333, 0.6667, 0.1768], ["N", 0.3333, 0.1667, 0.1768], ["N", 0.5, 0.5, 0.1768], ["N", 0.6667, 0.8333, 0.1768], ["N", 0.5, 0.0, 0.1768], ["N", 0.6667, 0.3333, 0.1768], ["N", 0.8333, 0.6667, 0.1768], ["N", 0.8333, 0.1667, 0.1768], ["Ga", 0.0, 0.5, 0.2178], ["Ga", 0.1667, 0.8333, 0.2178], ["Ga", 0.0, 0.0, 0.2178], ["Ga", 0.1667, 0.3333, 0.2178], ["Ga", 0.3333, 0.6667, 0.2178], ["Ga", 0.3333, 0.1667, 0.2178], ["Ga", 0.5, 0.5, 0.2178], ["Ga", 0.6667, 0.8333, 0.2178], ["Ga", 0.5, 0.0, 0.2178], ["Ga", 0.6667, 0.3333, 0.2178], ["Ga", 0.8333, 0.6667, 0.2178], ["Ga", 0.8333, 0.1667, 0.2178], ["N", 0.1667, 0.6667, 0.2312], ["N", 0.3333, 1.0, 0.2312], ["N", 0.1667, 0.1667, 0.2312], ["N", 0.3333, 0.5, 0.2312], ["N", 0.5, 0.8333, 0.2312], ["N", 0.5, 0.3333, 0.2312], ["N", 0.6667, 0.6667, 0.2312], ["N", 0.8333, 1.0, 0.2312], ["N", 0.6667, 0.1667, 0.2312], ["N", 0.8333, 0.5, 0.2312], ["N", 0.0, 0.8333, 0.2312], ["N", 1.0, 0.3333, 0.2312], ["H", 0.3333, 1.0, 0.2526], ["H", 0.1667, 0.1667, 0.2526], ["H", 0.3333, 0.5, 0.2526], ["H", 0.5, 0.8333, 0.2526], ["H", 0.6667, 0.6667, 0.2526], ["H", 0.6667, 0.1667, 0.2526], ["H", 0.8333, 0.5, 0.2526], ["H", 0.0, 0.8333, 0.2526], ["H", 1.0, 0.3333, 0.2526], ["O", 0.1795, 0.3323, 0.6788], ["O", 0.4537, 0.6251, 0.905], ["Dy", 0.3928, 0.7784, 0.7226], ["O", 0.4589, 0.6327, 0.7991], ["Hf", 0.9444, 0.8848, 0.8797], ["O", 0.551, 0.7033, 0.7352], ["O", 0.1756, 0.5035, 0.7953], ["Dy", 0.3257, 0.753, 0.8076], ["O", 0.0337, 0.4953, 0.6263], ["O", 0.8396, 0.7318, 0.8508], ["Hf", 0.4995, 0.3062, 0.9437], ["O", 0.043, 0.4929, 0.6787], ["O", 0.5515, 0.828, 0.8486], ["O", 0.8512, 0.1345, 0.683], ["Dy", 0.4227, 0.3242, 0.8801], ["O", 0.9758, 0.6876, 0.7691], ["O", 0.2462, 0.2661, 0.806], ["O", 0.762, 0.8363, 0.6729], ["O", 0.8623, 0.1848, 0.9638], ["Dy", 0.3071, 0.0374, 0.6962], ["Dy", 0.1677, 0.8805, 0.7593], ["O", 0.7719, 0.8209, 0.9033], ["O", 0.6574, 0.0205, 0.7536], ["O", 0.5874, 0.4336, 0.9107], ["Dy", 0.0286, 0.1071, 0.7067], ["O", 0.9784, 0.4953, 0.9619], ["Dy", 0.2839, 0.0661, 0.824], ["O", 0.995, 0.0233, 0.9597], ["O", 0.381, 0.1916, 0.6275], ["Dy", 0.8557, 0.3388, 0.6528], ["O", 0.0137, 0.4151, 0.9136], ["Hf", 0.2421, 0.1995, 0.7655], ["O", 0.6342, 0.2554, 0.7574], ["O", 0.2079, 0.5647, 0.7348], ["Dy", 0.6348, 0.6954, 0.8329], ["O", 0.5056, 0.4773, 0.962], ["Dy", 0.1652, 0.0915, 0.9294], ["O", 0.0708, 0.0095, 0.7828], ["O", 0.3459, 0.6527, 0.6274], ["Dy", 0.6072, 0.0523, 0.8542], ["O", 0.4959, 0.4918, 0.6277], ["O", 0.0718, 0.8643, 0.9053], ["O", 0.9017, 0.6902, 0.6949], ["Dy", 0.9978, 0.1324, 0.821], ["O", 0.8031, 0.8867, 0.806], ["Dy", 0.8105, 0.9971, 0.9342], ["O", 0.1057, 0.0174, 0.6768], ["O", 0.2501, 0.7071, 0.9101], ["Hf", 0.5182, 0.0603, 0.7727], ["O", 0.4521, 0.4864, 0.8484], ["Hf", 0.842, 0.3142, 0.9399], ["Hf", 0.7462, 0.715, 0.7086], ["Dy", 0.3778, 0.939, 0.9285], ["O", 0.0662, 0.9946, 0.844], ["O", 0.4878, 0.0173, 0.71], ["O", 0.6916, 0.5881, 0.7959], ["Hf", 0.8199, 0.0094, 0.648], ["O", 0.2939, 0.5979, 0.9649], ["O", 0.1525, 0.8464, 0.6292], ["Dy", 0.2469, 0.5032, 0.9269], ["O", 0.1871, 0.8491, 0.9594], ["O", 0.6711, 0.8184, 0.96], ["Dy", 0.3616, 0.4407, 0.7061], ["O", 0.6991, 0.3456, 0.6262], ["O", 0.9544, 0.2045, 0.7808], ["O", 0.8288, 0.1665, 0.6252], ["O", 0.6563, 0.8729, 0.6249], ["O", 0.3644, 0.6219, 0.682], ["Dy", 0.0281, 0.5979, 0.7135], ["Dy", 0.8226, 0.9864, 0.7664], ["O", 0.4449, 0.1712, 0.854], ["Hf", 0.0809, 0.4012, 0.7602], ["O", 0.1694, 0.3462, 0.6253], ["O", 0.1833, 0.8427, 0.8106], ["O", 0.2794, 0.6233, 0.8471], ["O", 0.6964, 0.5721, 0.7402], ["O", 0.3613, 0.8548, 0.7645], ["Dy", 0.9736, 0.2471, 0.8833], ["O", 0.404, 0.3969, 0.7536], ["Dy", 0.0391, 0.6842, 0.934], ["O", 0.5807, 0.5577, 0.6853], ["Dy", 0.975, 0.8072, 0.6529], ["O", 0.3808, 0.2599, 0.684], ["O", 0.843, 0.6636, 0.9557], ["Dy", 0.5446, 0.6778, 0.6506], ["O", 0.5207, 0.0048, 0.9609], ["Hf", 0.4026, 0.7341, 0.8802], ["O", 0.4849, 0.9366, 0.8903], ["O", 0.9828, 0.0109, 0.6282], ["Dy", 0.7019, 0.1889, 0.7172], ["Dy", 0.6454, 0.6464, 0.9313], ["O", 0.673, 0.3182, 0.9605], ["O", 0.9907, 0.0728, 0.9], ["Dy", 0.9498, 0.7999, 0.8094], ["Hf", 0.2829, 0.4557, 0.8266], ["O", 0.7787, 0.1636, 0.9103], ["O", 0.3899, 0.1436, 0.916], ["O", 0.8676, 0.913, 0.7279], ["O", 0.5007, 0.0051, 0.8125], ["Hf", 0.5477, 0.5823, 0.7668], ["O", 0.3538, 0.1034, 0.7782], ["O", 0.1383, 0.2733, 0.7392], ["O", 0.707, 0.3247, 0.6848], ["O", 0.8323, 0.1373, 0.8485], ["Dy", 0.5687, 0.3762, 0.6566], ["Dy", 0.2111, 0.1975, 0.6473], ["O", 0.8052, 0.6708, 0.6274], ["O", 0.2042, 0.8141, 0.7154], ["O", 0.2609, 0.3094, 0.9126], ["O", 0.3192, 0.1833, 0.9652], ["Hf", 0.1926, 0.5018, 0.6526], ["Dy", 0.7793, 0.4822, 0.7675], ["O", 0.918, 0.4119, 0.7436], ["O", 0.129, 0.3143, 0.8497], ["O", 0.2037, 0.0693, 0.7315]]}, "structure_after_r2scan": {"lattice_angstrom": [[9.567, 5.524, 0.0], [-9.567, 5.524, 0.0], [0.0, 0.0, 47.699]], "sites_fractional": [["Ga", 0.0036, 0.5018, 0.5891], ["Ga", 0.1636, 0.8327, 0.5916], ["Ga", 0.9986, 0.9994, 0.5881], ["Ga", 0.1667, 0.337, 0.5871], ["Ga", 0.3309, 0.6635, 0.5896], ["Ga", 0.3448, 0.1723, 0.5899], ["Ga", 0.4987, 0.4989, 0.5893], ["Ga", 0.6656, 0.8362, 0.5869], ["Ga", 0.4996, 0.0003, 0.5814], ["Ga", 0.6718, 0.3386, 0.5891], ["Ga", 0.8288, 0.6664, 0.5898], ["Ga", 0.8346, 0.1687, 0.5868], ["N", 0.169, 0.6705, 0.5757], ["N", 0.3317, 0.0001, 0.5756], ["N", 0.1703, 0.1668, 0.5765], ["N", 0.3348, 0.5011, 0.5743], ["N", 0.4963, 0.8316, 0.5744], ["N", 0.5057, 0.3372, 0.5747], ["N", 0.663, 0.6681, 0.575], ["N", 0.8339, 0.0012, 0.5742], ["N", 0.6668, 0.1683, 0.5744], ["N", 0.8377, 0.504, 0.5753], ["N", 0.9987, 0.8338, 0.5755], ["N", 0.9993, 0.3336, 0.5738], ["Ga", 0.1669, 0.6674, 0.5348], ["Ga", 0.3304, 0.9996, 0.5339], ["Ga", 0.1673, 0.1667, 0.5347], ["Ga", 0.3342, 0.5005, 0.5339], ["Ga", 0.4989, 0.8309, 0.5331], ["Ga", 0.501, 0.3344, 0.5342], ["Ga", 0.6663, 0.666, 0.5342], ["Ga", 0.8339, 0.0001, 0.5335], ["Ga", 0.6682, 0.1689, 0.5331], ["Ga", 0.8346, 0.5013, 0.5345], ["Ga", 0.9995, 0.8327, 0.5346], ["Ga", 0.0004, 0.3343, 0.5335], ["N", 0.0, 0.5, 0.5203], ["N", 0.1667, 0.8333, 0.5203], ["N", 0.0, 0.0, 0.5203], ["N", 0.1667, 0.3333, 0.5203], ["N", 0.3333, 0.6667, 0.5203], ["N", 0.3333, 0.1667, 0.5203], ["N", 0.5, 0.5, 0.5203], ["N", 0.6667, 0.8333, 0.5203], ["N", 0.5, 0.0, 0.5203], ["N", 0.6667, 0.3333, 0.5203], ["N", 0.8333, 0.6667, 0.5203], ["N", 0.8333, 0.1667, 0.5203], ["Ga", 0.0, 0.5, 0.4793], ["Ga", 0.1667, 0.8333, 0.4793], ["Ga", 0.0, 0.0, 0.4793], ["Ga", 0.1667, 0.3333, 0.4793], ["Ga", 0.3333, 0.6667, 0.4793], ["Ga", 0.3333, 0.1667, 0.4793], ["Ga", 0.5, 0.5, 0.4793], ["Ga", 0.6667, 0.8333, 0.4793], ["Ga", 0.5, 0.0, 0.4793], ["Ga", 0.6667, 0.3333, 0.4793], ["Ga", 0.8333, 0.6667, 0.4793], ["Ga", 0.8333, 0.1667, 0.4793], ["N", 0.1667, 0.6667, 0.4659], ["N", 0.3333, 1.0, 0.4659], ["N", 0.1667, 0.1667, 0.4659], ["N", 0.3333, 0.5, 0.4659], ["N", 0.5, 0.8333, 0.4659], ["N", 0.5, 0.3333, 0.4659], ["N", 0.6667, 0.6667, 0.4659], ["N", 0.8333, 1.0, 0.4659], ["N", 0.6667, 0.1667, 0.4659], ["N", 0.8333, 0.5, 0.4659], ["N", 0.0, 0.8333, 0.4659], ["N", 1.0, 0.3333, 0.4659], ["Ga", 0.1667, 0.6667, 0.4249], ["Ga", 0.3333, 1.0, 0.4249], ["Ga", 0.1667, 0.1667, 0.4249], ["Ga", 0.3333, 0.5, 0.4249], ["Ga", 0.5, 0.8333, 0.4249], ["Ga", 0.5, 0.3333, 0.4249], ["Ga", 0.6667, 0.6667, 0.4249], ["Ga", 0.8333, 1.0, 0.4249], ["Ga", 0.6667, 0.1667, 0.4249], ["Ga", 0.8333, 0.5, 0.4249], ["Ga", 0.0, 0.8333, 0.4249], ["Ga", 1.0, 0.3333, 0.4249], ["N", 0.0, 0.5, 0.4115], ["N", 0.1667, 0.8333, 0.4115], ["N", 0.0, 0.0, 0.4115], ["N", 0.1667, 0.3333, 0.4115], ["N", 0.3333, 0.6667, 0.4115], ["N", 0.3333, 0.1667, 0.4115], ["N", 0.5, 0.5, 0.4115], ["N", 0.6667, 0.8333, 0.4115], ["N", 0.5, 0.0, 0.4115], ["N", 0.6667, 0.3333, 0.4115], ["N", 0.8333, 0.6667, 0.4115], ["N", 0.8333, 0.1667, 0.4115], ["Ga", 0.0, 0.5, 0.3704], ["Ga", 0.1667, 0.8333, 0.3704], ["Ga", 0.0, 0.0, 0.3704], ["Ga", 0.1667, 0.3333, 0.3704], ["Ga", 0.3333, 0.6667, 0.3704], ["Ga", 0.3333, 0.1667, 0.3704], ["Ga", 0.5, 0.5, 0.3704], ["Ga", 0.6667, 0.8333, 0.3704], ["Ga", 0.5, 0.0, 0.3704], ["Ga", 0.6667, 0.3333, 0.3704], ["Ga", 0.8333, 0.6667, 0.3704], ["Ga", 0.8333, 0.1667, 0.3704], ["N", 0.1667, 0.6667, 0.357], ["N", 0.3333, 1.0, 0.357], ["N", 0.1667, 0.1667, 0.357], ["N", 0.3333, 0.5, 0.357], ["N", 0.5, 0.8333, 0.357], ["N", 0.5, 0.3333, 0.357], ["N", 0.6667, 0.6667, 0.357], ["N", 0.8333, 1.0, 0.357], ["N", 0.6667, 0.1667, 0.357], ["N", 0.8333, 0.5, 0.357], ["N", 0.0, 0.8333, 0.357], ["N", 1.0, 0.3333, 0.357], ["H", 0.3333, 1.0, 0.3356], ["H", 0.1667, 0.1667, 0.3356], ["H", 0.3333, 0.5, 0.3356], ["H", 0.5, 0.8333, 0.3356], ["H", 0.6667, 0.6667, 0.3356], ["H", 0.6667, 0.1667, 0.3356], ["H", 0.8333, 0.5, 0.3356], ["H", 0.0, 0.8333, 0.3356], ["H", 1.0, 0.3333, 0.3356], ["Ga", 0.9999, 0.503, 0.9995], ["Ga", 0.1704, 0.8376, 0.9988], ["Ga", 0.9979, 0.0043, 0.9977], ["Ga", 0.1768, 0.3541, 0.0017], ["Ga", 0.3255, 0.6508, 0.0007], ["Ga", 0.3273, 0.1662, 0.0025], ["Ga", 0.5048, 0.4975, 0.0012], ["Ga", 0.6621, 0.8284, 0.9983], ["Ga", 0.4998, 0.9986, 0.9979], ["Ga", 0.6706, 0.3313, 0.0012], ["Ga", 0.8348, 0.6682, 0.9953], ["Ga", 0.8376, 0.1675, 0.0025], ["N", 0.1665, 0.6689, 0.0129], ["N", 0.3344, 0.0013, 0.0134], ["N", 0.1618, 0.1741, 0.013], ["N", 0.3466, 0.5014, 0.017], ["N", 0.4933, 0.8263, 0.0116], ["N", 0.5029, 0.3295, 0.0138], ["N", 0.6711, 0.6668, 0.0124], ["N", 0.8293, 0.9961, 0.0131], ["N", 0.6679, 0.1641, 0.0136], ["N", 0.8327, 0.5027, 0.0128], ["N", 0.0008, 0.8366, 0.0112], ["N", 0.0033, 0.3389, 0.014], ["Ga", 0.1665, 0.6674, 0.054], ["Ga", 0.3337, 0.9992, 0.0542], ["Ga", 0.1648, 0.1672, 0.0542], ["Ga", 0.3352, 0.5001, 0.0563], ["Ga", 0.4993, 0.8324, 0.0533], ["Ga", 0.5007, 0.3333, 0.0547], ["Ga", 0.6683, 0.6672, 0.0535], ["Ga", 0.8327, 0.9984, 0.0541], ["Ga", 0.6658, 0.1658, 0.0545], ["Ga", 0.8332, 0.5015, 0.0538], ["Ga", 0.9994, 0.8331, 0.0529], ["Ga", 0.0007, 0.3347, 0.0548], ["N", 0.0, 0.5, 0.0679], ["N", 0.1667, 0.8333, 0.0679], ["N", 0.0, 0.0, 0.0679], ["N", 0.1667, 0.3333, 0.0679], ["N", 0.3333, 0.6667, 0.0679], ["N", 0.3333, 0.1667, 0.0679], ["N", 0.5, 0.5, 0.0679], ["N", 0.6667, 0.8333, 0.0679], ["N", 0.5, 0.0, 0.0679], ["N", 0.6667, 0.3333, 0.0679], ["N", 0.8333, 0.6667, 0.0679], ["N", 0.8333, 0.1667, 0.0679], ["Ga", 0.0, 0.5, 0.1089], ["Ga", 0.1667, 0.8333, 0.1089], ["Ga", 0.0, 0.0, 0.1089], ["Ga", 0.1667, 0.3333, 0.1089], ["Ga", 0.3333, 0.6667, 0.1089], ["Ga", 0.3333, 0.1667, 0.1089], ["Ga", 0.5, 0.5, 0.1089], ["Ga", 0.6667, 0.8333, 0.1089], ["Ga", 0.5, 0.0, 0.1089], ["Ga", 0.6667, 0.3333, 0.1089], ["Ga", 0.8333, 0.6667, 0.1089], ["Ga", 0.8333, 0.1667, 0.1089], ["N", 0.1667, 0.6667, 0.1223], ["N", 0.3333, 1.0, 0.1223], ["N", 0.1667, 0.1667, 0.1223], ["N", 0.3333, 0.5, 0.1223], ["N", 0.5, 0.8333, 0.1223], ["N", 0.5, 0.3333, 0.1223], ["N", 0.6667, 0.6667, 0.1223], ["N", 0.8333, 1.0, 0.1223], ["N", 0.6667, 0.1667, 0.1223], ["N", 0.8333, 0.5, 0.1223], ["N", 0.0, 0.8333, 0.1223], ["N", 1.0, 0.3333, 0.1223], ["Ga", 0.1667, 0.6667, 0.1633], ["Ga", 0.3333, 1.0, 0.1633], ["Ga", 0.1667, 0.1667, 0.1633], ["Ga", 0.3333, 0.5, 0.1633], ["Ga", 0.5, 0.8333, 0.1633], ["Ga", 0.5, 0.3333, 0.1633], ["Ga", 0.6667, 0.6667, 0.1633], ["Ga", 0.8333, 1.0, 0.1633], ["Ga", 0.6667, 0.1667, 0.1633], ["Ga", 0.8333, 0.5, 0.1633], ["Ga", 0.0, 0.8333, 0.1633], ["Ga", 1.0, 0.3333, 0.1633], ["N", 0.0, 0.5, 0.1768], ["N", 0.1667, 0.8333, 0.1768], ["N", 0.0, 0.0, 0.1768], ["N", 0.1667, 0.3333, 0.1768], ["N", 0.3333, 0.6667, 0.1768], ["N", 0.3333, 0.1667, 0.1768], ["N", 0.5, 0.5, 0.1768], ["N", 0.6667, 0.8333, 0.1768], ["N", 0.5, 0.0, 0.1768], ["N", 0.6667, 0.3333, 0.1768], ["N", 0.8333, 0.6667, 0.1768], ["N", 0.8333, 0.1667, 0.1768], ["Ga", 0.0, 0.5, 0.2178], ["Ga", 0.1667, 0.8333, 0.2178], ["Ga", 0.0, 0.0, 0.2178], ["Ga", 0.1667, 0.3333, 0.2178], ["Ga", 0.3333, 0.6667, 0.2178], ["Ga", 0.3333, 0.1667, 0.2178], ["Ga", 0.5, 0.5, 0.2178], ["Ga", 0.6667, 0.8333, 0.2178], ["Ga", 0.5, 0.0, 0.2178], ["Ga", 0.6667, 0.3333, 0.2178], ["Ga", 0.8333, 0.6667, 0.2178], ["Ga", 0.8333, 0.1667, 0.2178], ["N", 0.1667, 0.6667, 0.2312], ["N", 0.3333, 1.0, 0.2312], ["N", 0.1667, 0.1667, 0.2312], ["N", 0.3333, 0.5, 0.2312], ["N", 0.5, 0.8333, 0.2312], ["N", 0.5, 0.3333, 0.2312], ["N", 0.6667, 0.6667, 0.2312], ["N", 0.8333, 1.0, 0.2312], ["N", 0.6667, 0.1667, 0.2312], ["N", 0.8333, 0.5, 0.2312], ["N", 0.0, 0.8333, 0.2312], ["N", 1.0, 0.3333, 0.2312], ["H", 0.3333, 1.0, 0.2526], ["H", 0.1667, 0.1667, 0.2526], ["H", 0.3333, 0.5, 0.2526], ["H", 0.5, 0.8333, 0.2526], ["H", 0.6667, 0.6667, 0.2526], ["H", 0.6667, 0.1667, 0.2526], ["H", 0.8333, 0.5, 0.2526], ["H", 0.0, 0.8333, 0.2526], ["H", 1.0, 0.3333, 0.2526], ["O", 0.1712, 0.3298, 0.6785], ["O", 0.4431, 0.6247, 0.9071], ["Dy", 0.3769, 0.7609, 0.7251], ["O", 0.4509, 0.6278, 0.7999], ["Hf", 0.9385, 0.8835, 0.8803], ["O", 0.5418, 0.6965, 0.7365], ["O", 0.1644, 0.4839, 0.795], ["Dy", 0.341, 0.7653, 0.8107], ["O", 0.0239, 0.4856, 0.6267], ["O", 0.8322, 0.727, 0.8523], ["Hf", 0.4944, 0.3049, 0.9438], ["O", 0.0326, 0.4882, 0.679], ["O", 0.5261, 0.8222, 0.8466], ["O", 0.8459, 0.1273, 0.6826], ["Dy", 0.4162, 0.321, 0.8801], ["O", 0.9717, 0.6827, 0.7714], ["O", 0.2397, 0.2554, 0.8077], ["O", 0.7555, 0.8296, 0.6735], ["O", 0.8573, 0.1841, 0.9638], ["Dy", 0.2971, 0.0371, 0.6997], ["Dy", 0.1638, 0.873, 0.7614], ["O", 0.7639, 0.8182, 0.9035], ["O", 0.6628, 0.0273, 0.7548], ["O", 0.5793, 0.4321, 0.9107], ["Dy", 0.0142, 0.0975, 0.7076], ["O", 0.9696, 0.4951, 0.9613], ["Dy", 0.2858, 0.0654, 0.8236], ["O", 0.988, 0.0219, 0.9594], ["O", 0.376, 0.193, 0.628], ["Dy", 0.8459, 0.3277, 0.6535], ["O", 0.0046, 0.4108, 0.913], ["Hf", 0.2246, 0.191, 0.7667], ["O", 0.6368, 0.2608, 0.7611], ["O", 0.1995, 0.5558, 0.7349], ["Dy", 0.6276, 0.6933, 0.8335], ["O", 0.5006, 0.4745, 0.9625], ["Dy", 0.1574, 0.0944, 0.9289], ["O", 0.0638, 0.9977, 0.7848], ["O", 0.3401, 0.6485, 0.6279], ["Dy", 0.593, 0.0521, 0.8536], ["O", 0.4982, 0.4938, 0.628], ["O", 0.0693, 0.8688, 0.9061], ["O", 0.8938, 0.6822, 0.6949], ["Dy", 0.9901, 0.1231, 0.8214], ["O", 0.7994, 0.8853, 0.8087], ["Dy", 0.8022, 0.9948, 0.9342], ["O", 0.096, 0.0123, 0.6779], ["O", 0.2402, 0.7004, 0.9121], ["Hf", 0.5082, 0.0577, 0.7699], ["O", 0.4448, 0.4854, 0.8492], ["Hf", 0.835, 0.3114, 0.9398], ["Hf", 0.7385, 0.7066, 0.7089], ["Dy", 0.3635, 0.9408, 0.9275], ["O", 0.0615, 0.9899, 0.8449], ["O", 0.4737, 0.0416, 0.7231], ["O", 0.6824, 0.5859, 0.7976], ["Hf", 0.8157, 0.0014, 0.6481], ["O", 0.2362, 0.5116, 0.9716], ["O", 0.1502, 0.8432, 0.6292], ["Dy", 0.2308, 0.4925, 0.9275], ["O", 0.1804, 0.8388, 0.9597], ["O", 0.6592, 0.8151, 0.9599], ["Dy", 0.348, 0.4322, 0.7073], ["O", 0.692, 0.3397, 0.6269], ["O", 0.9604, 0.188, 0.7785], ["O", 0.8239, 0.159, 0.6253], ["O", 0.6512, 0.8659, 0.6252], ["O", 0.3554, 0.6167, 0.6829], ["Dy", 0.0185, 0.5921, 0.7139], ["Dy", 0.8095, 0.9688, 0.7673], ["O", 0.4472, 0.1708, 0.8543], ["Hf", 0.0725, 0.3913, 0.7599], ["O", 0.1685, 0.3445, 0.6253], ["O", 0.1815, 0.8414, 0.8122], ["O", 0.2648, 0.6125, 0.8484], ["O", 0.6925, 0.5691, 0.7417], ["O", 0.3526, 0.8394, 0.7663], ["Dy", 0.9607, 0.2424, 0.8825], ["O", 0.3944, 0.3887, 0.755], ["Dy", 0.0275, 0.6823, 0.9341], ["O", 0.5705, 0.5499, 0.6861], ["Dy", 0.9745, 0.8035, 0.6536], ["O", 0.3686, 0.2542, 0.6848], ["O", 0.8362, 0.6648, 0.956], ["Dy", 0.5356, 0.6731, 0.6518], ["O", 0.5062, 0.0042, 0.9601], ["Hf", 0.3882, 0.7276, 0.8812], ["O", 0.4708, 0.9304, 0.8901], ["O", 0.9807, 0.0065, 0.6284], ["Dy", 0.7062, 0.2045, 0.7213], ["Dy", 0.6378, 0.6442, 0.9316], ["O", 0.6676, 0.3167, 0.9603], ["O", 0.9792, 0.0701, 0.8999], ["Dy", 0.9509, 0.7982, 0.8119], ["Hf", 0.2723, 0.45, 0.8273], ["O", 0.7677, 0.1596, 0.9107], ["O", 0.3812, 0.1466, 0.9151], ["O", 0.8568, 0.9019, 0.7284], ["O", 0.487, 0.0054, 0.8118], ["Hf", 0.5377, 0.5737, 0.7678], ["O", 0.3431, 0.0994, 0.7775], ["O", 0.1397, 0.2754, 0.7372], ["O", 0.6953, 0.3144, 0.6854], ["O", 0.8199, 0.1342, 0.8477], ["Dy", 0.5583, 0.3695, 0.6571], ["Dy", 0.2026, 0.1922, 0.6482], ["O", 0.8084, 0.6737, 0.6271], ["O", 0.1989, 0.8069, 0.7162], ["O", 0.2478, 0.3091, 0.9118], ["O", 0.3139, 0.177, 0.9646], ["Hf", 0.1844, 0.4966, 0.653], ["Dy", 0.7748, 0.4849, 0.7707], ["O", 0.9081, 0.4034, 0.7435], ["O", 0.1185, 0.306, 0.8499], ["O", 0.182, 0.0565, 0.733]]}, "definitions": "The barrier for holes is the channel's valence edge less the insulator's, and that for electrons is the insulator's conduction edge less the channel's. By our own rule, the glass's valence edge passes over one filled level for every 20 anions, which in oxides usually puts it 0.2 to 0.7 eV under the highest, and with nitrogen can put it further. Its conduction edge passes over up to as many empty levels that are spread over fewer than ten atoms.", "run_times": ["r²SCAN and HSE06 on the channel's crystal in our DFT code (4 atoms): 11 s on 16 vCPUs (Intel Xeon).", "melt, quench and vibrations of the glass with PET-MAD, 6 runs (98 atoms): 1,525 to 2,389 s each on 4 vCPUs (AMD EPYC).", "r²SCAN relaxation of the glass in our DFT code, 6 runs (98 atoms): 122 to 829 s each on 16 vCPUs (AMD EPYC).", "levels of the glass in our DFT code, once with HSE06 and twice with dielectric-dependent PBE0, 6 runs (98 atoms): 315 to 816 s each on 16 vCPUs (AMD EPYC, Intel Xeon).", "melt and quench of the insulator on the channel with PET-MAD, 10 runs (283 atoms): 979 to 1,652 s each on 16 vCPUs (AMD EPYC, Intel Xeon).", "r²SCAN relaxation of the stack in our DFT code, 10 runs (373 atoms): 483 to 778 s each on 16 vCPUs (Intel Xeon)."]}